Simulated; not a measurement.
{"formula": "Ac2SeSF2", "space_group": "P-3m1", "property": "electric field gradients and quadrupole couplings", "method": {"name": "r²SCAN", "program": "dft", "known_error": "In our tests on 74 crystals, 83 quadrupole couplings of various elements lay typically 10% from the measured ones, and within 25% four times in five, though small ones can be far off."}, "notes": ["The gradients are for atoms at rest. Vzz is the tensor's principal value of largest size. A coupling is the size of eQVzz/h, for the isotope's tabulated quadrupole moment Q (Stone, IAEA, INDC(NDS)-0833, 2021).", "We haven't compared a gradient at Ac with measurement, so the known error doesn't cover it.", "The values leave out spin–orbit coupling.", "The remaining notes are on the crystal's structure and ground state.", "The gap in r²SCAN is typically 20 to 30% too narrow, by our tests.", "With spin–orbit coupling a gap in r²SCAN is usually too narrow, so it needn't be nearer the real one than the gap without."], "values": {"sites": {"Ac": {"Vzz_1e21_V_per_m2": 32.4, "asymmetry": 0.0}, "Se": {"Vzz_1e21_V_per_m2": 2.17, "asymmetry": 0.0}, "S": {"Vzz_1e21_V_per_m2": 0.57, "asymmetry": 0.0, "Vzz_axis": "along c", "isotope": "33S", "quadrupole_coupling_size_MHz": 0.964, "highest_NQR_line_MHz": 0.482}, "F": {"Vzz_1e21_V_per_m2": -3.7, "asymmetry": 0.0}}}, "structure": {"cell": {"a": 4.35, "c": 8.2}, "sites": [["Ac", "2d", "1/3", "2/3", 0.2587], ["Se", "1a", 0, 0, 0], ["S", "1b", 0, 0, 0.5], ["F", "2d", "1/3", "2/3", 0.7389]], "relaxed_in": "r²SCAN", "starting_structure": "a calculated one from the Alexandria database"}, "ground_state": {"method": "r²SCAN", "program": "dft", "energy_above_hull_meV_per_atom": 7, "magnetic_order": "none"}, "notes_on_the_results": {"notes": ["By Löwdin's projections, S's p orbital along the axis of Vzz holds 1.55 electrons, and the two across it 1.58 each on average. These counts move charge from anions to cations, so they compare only between sites with like neighbours, and to about 0.03 electron. In our tests an imbalance of under 0.2 electron followed the gradient poorly."]}, "run_times": {"this_property": ["r²SCAN single point with electric field gradients (6 atoms, 375 k-points): 13 s on 4 vCPUs (Intel Xeon).", "r²SCAN single point (6 atoms, 375 k-points): 15 s on 4 vCPUs (Intel Xeon).", "Together these used 1.9 vCPU-minutes."]}}